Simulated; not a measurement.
{"formula": "Li2(BH4)(NH2)", "space_group": "R-3", "property": "surface energy and band edges", "of": {"face": "(1 1 -2 0)", "termination": "H (out of LiH2), with B at 1.13 Å, H at 1.22 Å, half a plane of H at 1.38 Å, half a plane of Li2H4 at 1.62 Å, half a plane of H at 1.93 Å, B at 2.34 Å, H at 2.47 Å, Li at 2.70 Å, H at 2.79 Å, H at 2.88 Å, HN at 3.15 Å, LiH (out of LiH2) at 3.30 Å and 2 H at 3.58 Å beneath it as cut"}, "method": {"name": "r²SCAN on a slab", "program": "dft"}, "notes": ["The cut isn't flat, but goes round some atoms.", "The cut breaks 21.6 Li–H (2.04 to 2.11 Å) bonds per nm², for the two new faces together.", "The slab is bare and stoichiometric. A learned potential (PET-OMat) chose its cut and starting positions, from which r²SCAN relaxed it, with its middle held.", "The remaining notes are on the crystal's structure and ground state.", "The gap in r²SCAN is typically 20 to 30% too narrow, by our tests."], "caution": "Some of these results are doubtful; see the notes after them.", "structure": {"cell": {"a": 14.282, "c": 8.998}, "sites": [["Li", "18f", 0.0316, 0.1483, 0.0831], ["Li", "18f", 0.0455, 0.6045, 0.8872], ["B", "18f", 0.0094, 0.4198, 0.844], ["N", "18f", 0.0292, 0.1566, 0.8537], ["H", "18f", 0.0082, 0.7249, 0.8898], ["H", "18f", 0.0096, 0.5253, 0.2412], ["H", "18f", 0.0141, 0.7568, 0.4412], ["H", "18f", 0.0366, 0.1309, 0.7508], ["H", "18f", 0.0679, 0.4745, 0.946], ["H", "18f", 0.0892, 0.2357, 0.8526]], "relaxed_in": "r²SCAN", "starting_structure": "a calculated one from the Materials Project", "slab": {"atoms": 180, "thickness_A": 21.4, "surface_cell": {"a": 8.77, "b": 9.0, "gamma": 70.0}}}, "values": {"surface_energy_J_per_m2": null, "ionisation_energy_eV": null, "electron_affinity_eV": null}, "ground_state": {"method": "r²SCAN", "program": "dft", "energy_above_hull_meV_per_atom": 17, "magnetic_order": "none"}, "notes_on_the_results": {"notes": ["More than 3.5 Å below the face, neighbouring atoms move 0.5 Å against each other as the slab relaxes, so it may no longer be a piece of this crystal. So its figures are unreliable, and none is given as a value."], "on_the_method": {"known_error": "None applies, since it gives no value."}}, "run_times": {"this_property": ["The learned potential PET-OMat, first guess at the structure, which DFT may not use (60 atoms): 13 s on 4 vCPUs (AMD EPYC).", "The learned potential PET-OMat, screening and relaxations of candidate slabs, 5 runs: from 8 s (at most 128 atoms) to 38 min (at most 200 atoms, 5 faces) on 16 vCPUs, summing to 78 min.", "r²SCAN relaxation in a fixed cell, 8 runs (4 k-points, cell with vacuum): from 23 s (180 atoms, 4 steps) to 72 s (300 atoms, 5 steps) on 16 vCPUs (AMD EPYC), summing to 5.7 min.", "r²SCAN single point, 13 runs: from 9 s (60 atoms, 36 k-points) to 67 s (300 atoms, 6 k-points, cell with vacuum) on 16 vCPUs (AMD EPYC), summing to 5.3 min.", "r²SCAN single point (60 atoms, 20 k-points): 15 s on 4 vCPUs (AMD EPYC).", "r²SCAN single point with band energies, 5 runs: from 5 s (60 atoms, 3×3×3 k-mesh, bands at 1 k-point) to 2.9 min (300 atoms, 6 k-points, bands at 17 k-points, cell with vacuum) on 16 vCPUs (AMD EPYC), summing to 6.2 min.", "HSE06 single point with band energies (60 atoms, 3×3×3 k-mesh, bands at 1 k-point): 20 s on 16 vCPUs (AMD EPYC).", "HSE06 single point, 3 runs (cell with vacuum): from 56 s (120 atoms, 4 k-points) to 2.0 min (180 atoms, 4 k-points) on 16 vCPUs (AMD EPYC), summing to 4.2 min.", "Together these used 27 vCPU-hours.", "These runs were for 4 cuts of its faces together."]}}